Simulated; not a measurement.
{"series": "A free film of wurtzite (P6₃mc) ZnO with (0001) faces, in a 2×2 cell, at its crystal's own lattice, with 1 × (O²⁻ added on the polarisation's positive face and O²⁻ taken off on its negative one) in the cell", "what_changes": "the thickness", "about": "These values are gathered from the members' own records, and the series may have further members that aren't given here. A pair of members is compared in the methods that have both. The methods disagree on it if two put it in opposite orders, each by more than any stated margin, and it's otherwise too close to tell if one is within that margin. Signs are counted likewise. A percentage is null where the mean size is within the margin. Agreement between methods doesn't show that they're right.", "quantities": [{"quantity": "the mean surface energy of its two faces, in J/m²", "methods_and_checks": ["Single points, in VASP unless another code is named, on r²SCAN+rVV10 structures that the learned potential PET-MAD searched, at 0 K with static nuclei. One-shot HSE06 is HSE06's energy and levels on r²SCAN+rVV10's orbitals, without self-consistency. It hasn't been checked against measurements. A search with twice the effort, from another seed, found a lower form, by over 0.02 J/m², in 3 of 34 films with an ending or moved ions that keep their phase. The largest gain was 0.09 J/m², or 8% of their mean surface energy. The records give the forms so found, but a film with no such start may have missed as much."], "members": [{"member": "2 layers", "note": "It has left its phase, as it was cut. DFT relaxed no start in that phase."}, {"member": "3 layers", "note": "Its polar shift is only rough, and can be off by up to 40% of the crystal's. It's taken from its middle cations' bonded anions alone, as the film is too thin or too rearranged for their whole cages.", "r²SCAN+rVV10": 1.762, "r²SCAN": 1.58, "PBEsol": 1.441, "LDA": 1.631, "one-shot HSE06": 1.481, "HSE06": 1.471}, {"member": "4 layers", "note": "Its polar shift is only rough, and can be off by up to 40% of the crystal's. It's taken from its middle cations' bonded anions alone, as the film is too thin or too rearranged for their whole cages.", "r²SCAN+rVV10": 1.774, "r²SCAN": 1.587, "PBEsol": 1.448, "LDA": 1.642, "one-shot HSE06": 1.485, "HSE06": 1.476}, {"member": "6 layers", "note": "The gap of the film is only 0.22 eV in r²SCAN+rVV10, so electrons may have moved between its faces or into empty states. Its k-mesh is then too coarse, so its energies and the vacuum's step are unsure, and no band edge is given. The bare film that its change counts from is only metastable, 0.14 J/m² over one that has left the phase, in r²SCAN+rVV10.", "r²SCAN+rVV10": 1.779, "r²SCAN": 1.589, "PBEsol": 1.45, "LDA": 1.648, "one-shot HSE06": 1.486}, {"member": "10 layers", "note": "The relaxation of the film didn't fully settle, and a force of 0.04 eV/Å is left. The gap of the film is closed in r²SCAN+rVV10, so electrons may have moved between its faces or into empty states. Its k-mesh is then too coarse, so its energies and the vacuum's step are unsure, and no band edge is given.", "r²SCAN+rVV10": 1.78, "r²SCAN": 1.589, "PBEsol": 1.448, "LDA": 1.647}], "agreement": {"margin": 0.02, "all methods": {"on_each_member's_sign": {"agree": 4, "disagree": 0}, "on_each_pair's_order": {"agree": 0, "disagree": 0, "too_close_to_tell": 6}}, "r²SCAN against r²SCAN+rVV10": {"on_each_member's_sign": {"agree": 4, "disagree": 0}, "on_each_pair's_order": {"agree": 0, "disagree": 0, "too_close_to_tell": 6}, "mean_difference": -0.188, "mean_absolute_difference_as_percent_of_the_mean_size": 10.6, "mean_absolute_difference_in_changes_between_members_as_percent_of_their_mean_size": null}, "PBEsol against r²SCAN+rVV10": {"on_each_member's_sign": {"agree": 4, "disagree": 0}, "on_each_pair's_order": {"agree": 0, "disagree": 0, "too_close_to_tell": 6}, "mean_difference": -0.327, "mean_absolute_difference_as_percent_of_the_mean_size": 18.4, "mean_absolute_difference_in_changes_between_members_as_percent_of_their_mean_size": null}, "LDA against r²SCAN+rVV10": {"on_each_member's_sign": {"agree": 4, "disagree": 0}, "on_each_pair's_order": {"agree": 0, "disagree": 0, "too_close_to_tell": 6}, "mean_difference": -0.132, "mean_absolute_difference_as_percent_of_the_mean_size": 7.4, "mean_absolute_difference_in_changes_between_members_as_percent_of_their_mean_size": null}, "one-shot HSE06 against r²SCAN+rVV10": {"on_each_member's_sign": {"agree": 3, "disagree": 0}, "on_each_pair's_order": {"agree": 0, "disagree": 0, "too_close_to_tell": 3}, "mean_difference": -0.288, "mean_absolute_difference_as_percent_of_the_mean_size": 16.2, "mean_absolute_difference_in_changes_between_members_as_percent_of_their_mean_size": null}, "HSE06 against r²SCAN+rVV10": {"on_each_member's_sign": {"agree": 2, "disagree": 0}, "on_each_pair's_order": {"agree": 0, "disagree": 0, "too_close_to_tell": 1}, "mean_difference": -0.294, "mean_absolute_difference_as_percent_of_the_mean_size": 16.7, "mean_absolute_difference_in_changes_between_members_as_percent_of_their_mean_size": null}}}, {"quantity": "the film's energy over the compound's usual crystal, in meV per cation", "methods_and_checks": ["Single points, in VASP unless another code is named, on r²SCAN+rVV10 structures that the learned potential PET-MAD searched, at 0 K with static nuclei. One-shot HSE06 is HSE06's energy and levels on r²SCAN+rVV10's orbitals, without self-consistency. It hasn't been checked against measurements. A search with twice the effort, from another seed, found a lower form, by over 0.02 J/m², in 3 of 34 films with an ending or moved ions that keep their phase. The largest gain was 0.09 J/m², or 8% of their mean surface energy. The records give the forms so found, but a film with no such start may have missed as much."], "members": [{"member": "2 layers", "note": "It has left its phase, as it was cut. DFT relaxed no start in that phase.", "r²SCAN+rVV10": 535.1, "r²SCAN": 442.7, "PBEsol": 388.9, "LDA": 445.2, "one-shot HSE06": 367.2, "HSE06": 367.3}, {"member": "3 layers", "note": "Its polar shift is only rough, and can be off by up to 40% of the crystal's. It's taken from its middle cations' bonded anions alone, as the film is too thin or too rearranged for their whole cages.", "r²SCAN+rVV10": 662.8, "r²SCAN": 594.1, "PBEsol": 541.8, "LDA": 613.4, "one-shot HSE06": 556.9, "HSE06": 553.4}, {"member": "4 layers", "note": "Its polar shift is only rough, and can be off by up to 40% of the crystal's. It's taken from its middle cations' bonded anions alone, as the film is too thin or too rearranged for their whole cages.", "r²SCAN+rVV10": 500.3, "r²SCAN": 447.6, "PBEsol": 408.5, "LDA": 463.2, "one-shot HSE06": 419.0, "HSE06": 416.3}, {"member": "6 layers", "note": "The gap of the film is only 0.22 eV in r²SCAN+rVV10, so electrons may have moved between its faces or into empty states. Its k-mesh is then too coarse, so its energies and the vacuum's step are unsure, and no band edge is given. The bare film that its change counts from is only metastable, 0.14 J/m² over one that has left the phase, in r²SCAN+rVV10.", "r²SCAN+rVV10": 334.6, "r²SCAN": 298.8, "PBEsol": 272.7, "LDA": 310.0, "one-shot HSE06": 279.4}, {"member": "10 layers", "note": "The relaxation of the film didn't fully settle, and a force of 0.04 eV/Å is left. The gap of the film is closed in r²SCAN+rVV10, so electrons may have moved between its faces or into empty states. Its k-mesh is then too coarse, so its energies and the vacuum's step are unsure, and no band edge is given.", "r²SCAN+rVV10": 200.8, "r²SCAN": 179.2, "PBEsol": 163.4, "LDA": 185.9}], "agreement": {"margin": 3.0, "all methods": {"on_each_member's_sign": {"agree": 5, "disagree": 0}, "on_each_pair's_order": {"agree": 9, "disagree": 1}}, "r²SCAN against r²SCAN+rVV10": {"on_each_member's_sign": {"agree": 5, "disagree": 0}, "on_each_pair's_order": {"agree": 9, "disagree": 1}, "mean_difference": -54.2, "mean_absolute_difference_as_percent_of_the_mean_size": 12.1, "mean_absolute_difference_in_changes_between_members_as_percent_of_their_mean_size": 15.5}, "PBEsol against r²SCAN+rVV10": {"on_each_member's_sign": {"agree": 5, "disagree": 0}, "on_each_pair's_order": {"agree": 9, "disagree": 1}, "mean_difference": -91.7, "mean_absolute_difference_as_percent_of_the_mean_size": 20.5, "mean_absolute_difference_in_changes_between_members_as_percent_of_their_mean_size": 24.6}, "LDA against r²SCAN+rVV10": {"on_each_member's_sign": {"agree": 5, "disagree": 0}, "on_each_pair's_order": {"agree": 9, "disagree": 1}, "mean_difference": -43.2, "mean_absolute_difference_as_percent_of_the_mean_size": 9.7, "mean_absolute_difference_in_changes_between_members_as_percent_of_their_mean_size": 15.5}, "one-shot HSE06 against r²SCAN+rVV10": {"on_each_member's_sign": {"agree": 4, "disagree": 0}, "on_each_pair's_order": {"agree": 5, "disagree": 1}, "mean_difference": -103.0, "mean_absolute_difference_as_percent_of_the_mean_size": 20.2, "mean_absolute_difference_in_changes_between_members_as_percent_of_their_mean_size": 35.6}, "HSE06 against r²SCAN+rVV10": {"on_each_member's_sign": {"agree": 3, "disagree": 0}, "on_each_pair's_order": {"agree": 2, "disagree": 1}, "mean_difference": -120.0, "mean_absolute_difference_as_percent_of_the_mean_size": 21.3, "mean_absolute_difference_in_changes_between_members_as_percent_of_their_mean_size": 51.6}}}, {"quantity": "the film's gap, in eV", "methods_and_checks": ["Single points, in VASP unless another code is named, on r²SCAN+rVV10 structures that the learned potential PET-MAD searched, at 0 K with static nuclei. One-shot HSE06 is HSE06's energy and levels on r²SCAN+rVV10's orbitals, without self-consistency. The crystals' ionisation energies in HSE06, one-shot or self-consistent, against 9 from photoemission on oxides and GaN: 7% off on average (our mark is 10%), and 3 are too large in size; the changes between them are 71% off (mark 50%), and 24 of 27 go the right way. This missed our marks. A search with twice the effort, from another seed, found a lower form, by over 0.02 J/m², in 3 of 34 films with an ending or moved ions that keep their phase. The largest gain was 0.09 J/m², or 8% of their mean surface energy. The records give the forms so found, but a film with no such start may have missed as much. One-shot gaps are wider than self-consistent ones by 10% in TiO2, 32% in CeO2, and within 5% of them in our other compounds that had both."], "members": [{"member": "2 layers", "note": "It has left its phase, as it was cut. DFT relaxed no start in that phase.", "r²SCAN+rVV10": 1.82, "one-shot HSE06": 3.25, "HSE06": 3.13}, {"member": "3 layers", "note": "Its polar shift is only rough, and can be off by up to 40% of the crystal's. It's taken from its middle cations' bonded anions alone, as the film is too thin or too rearranged for their whole cages.", "r²SCAN+rVV10": 0.58, "one-shot HSE06": 1.71, "HSE06": 1.59}, {"member": "4 layers", "note": "Its polar shift is only rough, and can be off by up to 40% of the crystal's. It's taken from its middle cations' bonded anions alone, as the film is too thin or too rearranged for their whole cages.", "r²SCAN+rVV10": 0.43, "one-shot HSE06": 1.58, "HSE06": 1.43}, {"member": "6 layers", "note": "The gap of the film is only 0.22 eV in r²SCAN+rVV10, so electrons may have moved between its faces or into empty states. Its k-mesh is then too coarse, so its energies and the vacuum's step are unsure, and no band edge is given. The bare film that its change counts from is only metastable, 0.14 J/m² over one that has left the phase, in r²SCAN+rVV10."}, {"member": "10 layers", "note": "The relaxation of the film didn't fully settle, and a force of 0.04 eV/Å is left. The gap of the film is closed in r²SCAN+rVV10, so electrons may have moved between its faces or into empty states. Its k-mesh is then too coarse, so its energies and the vacuum's step are unsure, and no band edge is given."}], "agreement": {"margin": 0.05, "all methods": {"on_each_member's_sign": {"agree": 3, "disagree": 0}, "on_each_pair's_order": {"agree": 3, "disagree": 0}}, "one-shot HSE06 against r²SCAN+rVV10": {"on_each_member's_sign": {"agree": 3, "disagree": 0}, "on_each_pair's_order": {"agree": 3, "disagree": 0}, "mean_difference": 1.24, "mean_absolute_difference_as_percent_of_the_mean_size": 131.1, "mean_absolute_difference_in_changes_between_members_as_percent_of_their_mean_size": 21.6}, "HSE06 against r²SCAN+rVV10": {"on_each_member's_sign": {"agree": 3, "disagree": 0}, "on_each_pair's_order": {"agree": 3, "disagree": 0}, "mean_difference": 1.11, "mean_absolute_difference_as_percent_of_the_mean_size": 117.3, "mean_absolute_difference_in_changes_between_members_as_percent_of_their_mean_size": 22.3}}}, {"quantity": "the crystal's ionisation energy through the film's faces, as their mean, in eV", "methods_and_checks": ["Single points, in VASP unless another code is named, on r²SCAN+rVV10 structures that the learned potential PET-MAD searched, at 0 K with static nuclei. One-shot HSE06 is HSE06's energy and levels on r²SCAN+rVV10's orbitals, without self-consistency. The crystals' ionisation energies in HSE06, one-shot or self-consistent, against 9 from photoemission on oxides and GaN: 7% off on average (our mark is 10%), and 3 are too large in size; the changes between them are 71% off (mark 50%), and 24 of 27 go the right way. This missed our marks. A search with twice the effort, from another seed, found a lower form, by over 0.02 J/m², in 3 of 34 films with an ending or moved ions that keep their phase. The largest gain was 0.09 J/m², or 8% of their mean surface energy. The records give the forms so found, but a film with no such start may have missed as much. One-shot gaps are wider than self-consistent ones by 10% in TiO2, 32% in CeO2, and within 5% of them in our other compounds that had both."], "members": [{"member": "2 layers", "note": "It has left its phase, as it was cut. DFT relaxed no start in that phase."}, {"member": "3 layers", "note": "Its polar shift is only rough, and can be off by up to 40% of the crystal's. It's taken from its middle cations' bonded anions alone, as the film is too thin or too rearranged for their whole cages.", "r²SCAN+rVV10": 6.75, "one-shot HSE06": 7.82, "HSE06": 7.59}, {"member": "4 layers", "note": "Its polar shift is only rough, and can be off by up to 40% of the crystal's. It's taken from its middle cations' bonded anions alone, as the film is too thin or too rearranged for their whole cages.", "r²SCAN+rVV10": 6.76, "one-shot HSE06": 7.82, "HSE06": 7.59}, {"member": "6 layers", "note": "The gap of the film is only 0.22 eV in r²SCAN+rVV10, so electrons may have moved between its faces or into empty states. Its k-mesh is then too coarse, so its energies and the vacuum's step are unsure, and no band edge is given. The bare film that its change counts from is only metastable, 0.14 J/m² over one that has left the phase, in r²SCAN+rVV10."}, {"member": "10 layers", "note": "The relaxation of the film didn't fully settle, and a force of 0.04 eV/Å is left. The gap of the film is closed in r²SCAN+rVV10, so electrons may have moved between its faces or into empty states. Its k-mesh is then too coarse, so its energies and the vacuum's step are unsure, and no band edge is given."}], "agreement": {"margin": 0.05, "all methods": {"on_each_member's_sign": {"agree": 2, "disagree": 0}, "on_each_pair's_order": {"agree": 0, "disagree": 0, "too_close_to_tell": 1}}, "one-shot HSE06 against r²SCAN+rVV10": {"on_each_member's_sign": {"agree": 2, "disagree": 0}, "on_each_pair's_order": {"agree": 0, "disagree": 0, "too_close_to_tell": 1}, "mean_difference": 1.07, "mean_absolute_difference_as_percent_of_the_mean_size": 15.8, "mean_absolute_difference_in_changes_between_members_as_percent_of_their_mean_size": null}, "HSE06 against r²SCAN+rVV10": {"on_each_member's_sign": {"agree": 2, "disagree": 0}, "on_each_pair's_order": {"agree": 0, "disagree": 0, "too_close_to_tell": 1}, "mean_difference": 0.835, "mean_absolute_difference_as_percent_of_the_mean_size": 12.4, "mean_absolute_difference_in_changes_between_members_as_percent_of_their_mean_size": null}}}, {"quantity": "the mean surface stress, in N/m", "methods_and_checks": ["Single points, in VASP unless another code is named, on r²SCAN+rVV10 structures that the learned potential PET-MAD searched, at 0 K with static nuclei. One-shot HSE06 is HSE06's energy and levels on r²SCAN+rVV10's orbitals, without self-consistency. It hasn't been checked against measurements. A search with twice the effort, from another seed, found a lower form, by over 0.02 J/m², in 3 of 34 films with an ending or moved ions that keep their phase. The largest gain was 0.09 J/m², or 8% of their mean surface energy. The records give the forms so found, but a film with no such start may have missed as much."], "members": [{"member": "2 layers", "note": "It has left its phase, as it was cut. DFT relaxed no start in that phase."}, {"member": "3 layers", "note": "Its polar shift is only rough, and can be off by up to 40% of the crystal's. It's taken from its middle cations' bonded anions alone, as the film is too thin or too rearranged for their whole cages.", "r²SCAN+rVV10": 0.1}, {"member": "4 layers", "note": "Its polar shift is only rough, and can be off by up to 40% of the crystal's. It's taken from its middle cations' bonded anions alone, as the film is too thin or too rearranged for their whole cages.", "r²SCAN+rVV10": 0.21}, {"member": "6 layers", "note": "The gap of the film is only 0.22 eV in r²SCAN+rVV10, so electrons may have moved between its faces or into empty states. Its k-mesh is then too coarse, so its energies and the vacuum's step are unsure, and no band edge is given. The bare film that its change counts from is only metastable, 0.14 J/m² over one that has left the phase, in r²SCAN+rVV10.", "r²SCAN+rVV10": 0.33}, {"member": "10 layers", "note": "The relaxation of the film didn't fully settle, and a force of 0.04 eV/Å is left. The gap of the film is closed in r²SCAN+rVV10, so electrons may have moved between its faces or into empty states. Its k-mesh is then too coarse, so its energies and the vacuum's step are unsure, and no band edge is given.", "r²SCAN+rVV10": 0.47}]}, {"quantity": "the vacuum's level beside the polarisation's negative face, over that beside its positive one, in eV", "methods_and_checks": ["Single points, in VASP unless another code is named, on r²SCAN+rVV10 structures that the learned potential PET-MAD searched, at 0 K with static nuclei. One-shot HSE06 is HSE06's energy and levels on r²SCAN+rVV10's orbitals, without self-consistency. It hasn't been checked against measurements. A search with twice the effort, from another seed, found a lower form, by over 0.02 J/m², in 3 of 34 films with an ending or moved ions that keep their phase. The largest gain was 0.09 J/m², or 8% of their mean surface energy. The records give the forms so found, but a film with no such start may have missed as much."], "members": [{"member": "2 layers", "note": "It has left its phase, as it was cut. DFT relaxed no start in that phase.", "r²SCAN+rVV10": 0.0, "r²SCAN": 0.0, "PBEsol": 0.0, "LDA": 0.0}, {"member": "3 layers", "note": "Its polar shift is only rough, and can be off by up to 40% of the crystal's. It's taken from its middle cations' bonded anions alone, as the film is too thin or too rearranged for their whole cages.", "r²SCAN+rVV10": 0.16, "r²SCAN": 0.15, "PBEsol": 0.2, "LDA": 0.21}, {"member": "4 layers", "note": "Its polar shift is only rough, and can be off by up to 40% of the crystal's. It's taken from its middle cations' bonded anions alone, as the film is too thin or too rearranged for their whole cages.", "r²SCAN+rVV10": 0.04, "r²SCAN": 0.04, "PBEsol": 0.12, "LDA": 0.14}, {"member": "6 layers", "note": "The gap of the film is only 0.22 eV in r²SCAN+rVV10, so electrons may have moved between its faces or into empty states. Its k-mesh is then too coarse, so its energies and the vacuum's step are unsure, and no band edge is given. The bare film that its change counts from is only metastable, 0.14 J/m² over one that has left the phase, in r²SCAN+rVV10.", "r²SCAN+rVV10": -0.12, "r²SCAN": -0.13, "PBEsol": 0.04, "LDA": 0.06}, {"member": "10 layers", "note": "The relaxation of the film didn't fully settle, and a force of 0.04 eV/Å is left. The gap of the film is closed in r²SCAN+rVV10, so electrons may have moved between its faces or into empty states. Its k-mesh is then too coarse, so its energies and the vacuum's step are unsure, and no band edge is given.", "r²SCAN+rVV10": -0.26, "r²SCAN": -0.32, "PBEsol": 0.02, "LDA": 0.06}], "agreement": {"margin": 0.05, "all methods": {"on_each_member's_sign": {"agree": 1, "disagree": 2, "too_close_to_tell": 2}, "on_each_pair's_order": {"agree": 6, "disagree": 2, "too_close_to_tell": 2}}, "r²SCAN against r²SCAN+rVV10": {"on_each_member's_sign": {"agree": 3, "disagree": 0, "too_close_to_tell": 2}, "on_each_pair's_order": {"agree": 9, "disagree": 0, "too_close_to_tell": 1}, "mean_difference": -0.016, "mean_absolute_difference_as_percent_of_the_mean_size": 13.8, "mean_absolute_difference_in_changes_between_members_as_percent_of_their_mean_size": 13.0}, "PBEsol against r²SCAN+rVV10": {"on_each_member's_sign": {"agree": 1, "disagree": 0, "too_close_to_tell": 4}, "on_each_pair's_order": {"agree": 6, "disagree": 0, "too_close_to_tell": 4}, "mean_difference": 0.112, "mean_absolute_difference_as_percent_of_the_mean_size": 96.6, "mean_absolute_difference_in_changes_between_members_as_percent_of_their_mean_size": 68.0}, "LDA against r²SCAN+rVV10": {"on_each_member's_sign": {"agree": 1, "disagree": 2, "too_close_to_tell": 2}, "on_each_pair's_order": {"agree": 6, "disagree": 2, "too_close_to_tell": 2}, "mean_difference": 0.13, "mean_absolute_difference_as_percent_of_the_mean_size": 112.1, "mean_absolute_difference_in_changes_between_members_as_percent_of_their_mean_size": 77.0}}}, {"quantity": "the polar shift in the film's middle, as a percentage of the crystal's", "methods_and_checks": ["Single points, in VASP unless another code is named, on r²SCAN+rVV10 structures that the learned potential PET-MAD searched, at 0 K with static nuclei. One-shot HSE06 is HSE06's energy and levels on r²SCAN+rVV10's orbitals, without self-consistency. It hasn't been checked against measurements. A search with twice the effort, from another seed, found a lower form, by over 0.02 J/m², in 3 of 34 films with an ending or moved ions that keep their phase. The largest gain was 0.09 J/m², or 8% of their mean surface energy. The records give the forms so found, but a film with no such start may have missed as much."], "members": [{"member": "2 layers", "note": "It has left its phase, as it was cut. DFT relaxed no start in that phase."}, {"member": "3 layers", "note": "Its polar shift is only rough, and can be off by up to 40% of the crystal's. It's taken from its middle cations' bonded anions alone, as the film is too thin or too rearranged for their whole cages."}, {"member": "4 layers", "note": "Its polar shift is only rough, and can be off by up to 40% of the crystal's. It's taken from its middle cations' bonded anions alone, as the film is too thin or too rearranged for their whole cages."}, {"member": "6 layers", "note": "The gap of the film is only 0.22 eV in r²SCAN+rVV10, so electrons may have moved between its faces or into empty states. Its k-mesh is then too coarse, so its energies and the vacuum's step are unsure, and no band edge is given. The bare film that its change counts from is only metastable, 0.14 J/m² over one that has left the phase, in r²SCAN+rVV10.", "r²SCAN+rVV10": 103.0}, {"member": "10 layers", "note": "The relaxation of the film didn't fully settle, and a force of 0.04 eV/Å is left. The gap of the film is closed in r²SCAN+rVV10, so electrons may have moved between its faces or into empty states. Its k-mesh is then too coarse, so its energies and the vacuum's step are unsure, and no band edge is given.", "r²SCAN+rVV10": 102.0}]}, {"quantity": "the energy of the change from the bare film, in eV for each pair of charges", "methods_and_checks": ["Single points, in VASP unless another code is named, on r²SCAN+rVV10 structures that the learned potential PET-MAD searched, at 0 K with static nuclei. One-shot HSE06 is HSE06's energy and levels on r²SCAN+rVV10's orbitals, without self-consistency. It hasn't been checked against measurements. A search with twice the effort, from another seed, found a lower form, by over 0.02 J/m², in 3 of 34 films with an ending or moved ions that keep their phase. The largest gain was 0.09 J/m², or 8% of their mean surface energy. The records give the forms so found, but a film with no such start may have missed as much."], "members": [{"member": "6 layers", "note": "The gap of the film is only 0.22 eV in r²SCAN+rVV10, so electrons may have moved between its faces or into empty states. Its k-mesh is then too coarse, so its energies and the vacuum's step are unsure, and no band edge is given. The bare film that its change counts from is only metastable, 0.14 J/m² over one that has left the phase, in r²SCAN+rVV10.", "r²SCAN+rVV10": -0.958, "r²SCAN": -1.183, "PBEsol": -0.929, "LDA": -0.065}, {"member": "10 layers", "note": "The relaxation of the film didn't fully settle, and a force of 0.04 eV/Å is left. The gap of the film is closed in r²SCAN+rVV10, so electrons may have moved between its faces or into empty states. Its k-mesh is then too coarse, so its energies and the vacuum's step are unsure, and no band edge is given.", "r²SCAN+rVV10": -1.69, "r²SCAN": -1.893, "PBEsol": -1.588, "LDA": -0.98}], "agreement": {"margin": 0.03, "all methods": {"on_each_member's_sign": {"agree": 2, "disagree": 0}, "on_each_pair's_order": {"agree": 1, "disagree": 0}}, "r²SCAN against r²SCAN+rVV10": {"on_each_member's_sign": {"agree": 2, "disagree": 0}, "on_each_pair's_order": {"agree": 1, "disagree": 0}, "mean_difference": -0.214, "mean_absolute_difference_as_percent_of_the_mean_size": 16.2, "mean_absolute_difference_in_changes_between_members_as_percent_of_their_mean_size": 3.0}, "PBEsol against r²SCAN+rVV10": {"on_each_member's_sign": {"agree": 2, "disagree": 0}, "on_each_pair's_order": {"agree": 1, "disagree": 0}, "mean_difference": 0.0655, "mean_absolute_difference_as_percent_of_the_mean_size": 4.9, "mean_absolute_difference_in_changes_between_members_as_percent_of_their_mean_size": 10.0}, "LDA against r²SCAN+rVV10": {"on_each_member's_sign": {"agree": 2, "disagree": 0}, "on_each_pair's_order": {"agree": 1, "disagree": 0}, "mean_difference": 0.801, "mean_absolute_difference_as_percent_of_the_mean_size": 60.5, "mean_absolute_difference_in_changes_between_members_as_percent_of_their_mean_size": 25.0}}}]}